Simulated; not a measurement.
{"formula": "TlCl", "space_group": "Fm-3m", "property": "phonon spectrum", "method": {"name": "harmonic phonons by finite displacements in r²SCAN+rVV10", "program": "Our DFT code for the forces and phonopy 4.13 for the interpolation, with our own scripts for the force constants and sums", "known_error": "In our tests of r²SCAN, 11 of 136 crystals with a measured structure had an imaginary mode, and in 7 crystals whose lowest mode was at 20i to 73i cm⁻¹, VASP's lay within 9 cm⁻¹ of it."}, "notes": ["The force constants are from frozen waves at 16 distinct wavevectors, on a superlattice that is at least 26 Å across.", "The LO–TO splitting is from Born charges and ε∞ found by perturbation theory in our DFT code with r²SCAN.", "The optical frequencies at Γ are without the shift of the longitudinal modes.", "The zone's boundary is listed only where a wave doubles the cell.", "The dispersion's lines are in the reciprocal axes of the conventional cell, and run from Γ up to the wave that doubles the primitive cell. A point with * is interpolated, which is least sure for the lowest branches, and can make a real mode imaginary. At ζ = 0 the longitudinal modes have their shift for that direction.", "A negative frequency is an imaginary one.", "The vibrations are calculated without spin–orbit coupling, which can shift them with such heavy atoms.", "The remaining notes are on the crystal's structure and ground state.", "A real form can lie above another if it is made at high pressure or temperature. DFT can also misrank two forms, as r²SCAN puts rutile above anatase, and hcp Co above bcc.", "Without spin–orbit coupling, the gap in r²SCAN+rVV10 of a halide of Tl or Pb is typically about 10% too narrow.", "With spin–orbit coupling a gap in r²SCAN+rVV10 is usually too narrow, so it needn't be nearer the real one than the gap without."], "caution": "Some of these results are doubtful; see the notes after them.", "values": {"has_imaginary_modes": true, "most_imaginary_frequency_cm-1": -29, "most_imaginary_at": "X", "highest_frequency_cm-1": 168, "optical_frequencies_at_gamma_cm-1": [85, 85, 85], "highest_longitudinal_frequency_at_gamma_cm-1": 168, "frequencies_at_zone_boundary_cm-1": {"X": [-29, -8, -8, 62, 75, 75], "L": [36, 36, 68, 120, 120, 158]}, "dispersion_cm-1": {"(ζ, 0, 0)": {"ζ = 0": [0, 0, 0, 85, 85, 168], "ζ = 1/4*": [7, 7, 36, 86, 86, 163], "ζ = 1/2*": [9, 9, 55, 82, 82, 139], "ζ = 3/4*": [4, 4, 51, 77, 77, 96], "ζ = 1": [-29, -8, -8, 62, 75, 75]}, "(ζ, ζ, 0)": {"ζ = 0": [0, 0, 0, 85, 85, 168], "ζ = 1/4*": [10, 27, 40, 86, 103, 163], "ζ = 1/2*": [14, 36, 60, 77, 118, 148], "ζ = 3/4*": [-17, 32, 46, 66, 98, 119], "ζ = 1": [-29, -8, -8, 62, 75, 75]}, "(ζ, ζ, ζ)": {"ζ = 0": [0, 0, 0, 85, 85, 168], "ζ = 1/8*": [17, 17, 24, 91, 91, 166], "ζ = 1/4*": [28, 28, 45, 105, 105, 164], "ζ = 3/8*": [34, 34, 62, 115, 115, 160], "ζ = 1/2": [36, 36, 68, 120, 120, 158]}}, "density_of_states": {"bin_width_cm-1": 10, "percent_of_modes": [2, 7, 8, 17, 5, 9, 3, 6, 8, 6, 7, 8, 2, 4, 3, 4, 1], "percent_imaginary": 1.2}, "mean_frequency_cm-1": null, "zero_point_energy_meV_per_atom": null, "vibrational_entropy_J_per_K_mol_atoms": null, "isochoric_heat_capacity_J_per_K_mol_atoms": null}, "measured": ["Measured on TlCl (Pm-3m): zone-centre LO phonon 158 cm⁻¹ (infrared reflectivity oscillator fit).", "Measured on TlCl (Pm-3m): zone-centre TO phonon 63 cm⁻¹ (infrared reflectivity oscillator fit).", "Measured on TlCl (Pm-3m): zone-centre TO phonon 63.7 cm⁻¹ (table mostly at 300 K)."], "structure": {"cell": {"a": 6.363}, "sites": [["Tl", "4a", 0, 0, 0], ["Cl", "4b", 0.5, 0.5, 0.5]], "relaxed_in": "r²SCAN+rVV10", "starting_structure": "a calculated one from the Materials Project"}, "ground_state": {"method": "r²SCAN+rVV10", "program": "our DFT code", "energy_above_hull_meV_per_atom": 39, "magnetic_order": "none"}, "notes_on_the_results": {"notes": ["There are imaginary modes at 2 of the 16 wavevectors that were calculated. The lowest calculated mode is 29i cm⁻¹ at X. It has 67% of its kinetic energy on Cl and 33% on Tl, and moves the atoms mostly along the wavevector. Cl moves furthest. So the crystal would distort at 0 K, unless zero-point motion prevents it. Heat can make such a structure stable, which harmonic phonons can't show.", "The sums over the modes don't count as values, since they need every mode to be real. With every imaginary mode, which is 1.2% of all, taken as a real one of the same size, the sums over the zone give a mean frequency of 72 cm⁻¹, a zero-point energy of 13.3 meV per atom, and at 298 K an entropy of 57.5 and a heat capacity of 24.6 J/(K·mol of atoms).", "The remaining notes are on the crystal's structure and ground state.", "The crystal lies 39 meV per atom above another structure of this formula, a measured one (COD 9008794) in space group Pm-3m."]}, "run_times": {"this_property": ["Our DFT code, r²SCAN+rVV10 single point, 28 runs: from 5 s (2 atoms, 6×6×6 k-mesh) to 23 s (12 atoms, 36 k-points) on 4 vCPUs (AMD EPYC), summing to 7.6 min.", "Our DFT code, r²SCAN DFPT permittivity and Born charges with their ground state (2 atoms, 6×6×6 k-mesh, further k-points of its own for the field's response): 12 s on 4 vCPUs (AMD EPYC).", "phonopy, phonon spectrum and thermal properties from given force constants (2 atoms): 2 s on 4 vCPUs (AMD EPYC).", "phonopy, phonon density of states from given force constants (2 atoms): 6 s on 4 vCPUs (AMD EPYC).", "phonopy, phonon dispersion from given force constants (2 atoms): 2 s on 4 vCPUs (AMD EPYC).", "Together these used 32 vCPU-minutes."]}}